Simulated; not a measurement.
{"formula": "Ni2Ge", "space_group": "Pmmn", "property": "orbital make-up of the electronic states", "method": {"name": "r²SCAN, with Löwdin's projections of the states", "program": "our DFT code", "known_error": "In our tests on 61 crystals, our DFT code and VASP agreed within 0.05 eV on a centre and 1 point on a share nine times in ten, but another choice of orbitals often changes a share by 10 to 60% of itself, and typically moves a centre by 0.1 eV, or by 0.3 for an early metal's d and 0.7 for a metal's p."}, "notes": ["Our DFT code projects the states on free atoms' orbitals, made orthogonal by Löwdin's method, and our own script averages over energy, so counts and shares are approximate.", "A shell's centre is the mean energy of the middle 80% of its filled states, over all its element's atoms, and its marks are the means around their 10% and 90% points. Its count includes its share of the bonds, so a formally empty shell has one too.", "Energies are from the Fermi level, and states are counted down to −12 eV, or −17 for Ge 4s and Ge 4p. A shell may have gaps between its marks, so its centre is a mean and needn't be a level. Weight in a distant band can pull a mark far out, and the centre too.", "Densities of states are of both spins, and are converged to about 5%, except beside narrow peaks and in dips. Those at the Fermi level are averaged over about 0.1 eV, so beside a steep edge they take in its tail.", "The rest of the states lies in shells that aren't named, such as most elements' outer s, or in no orbital, as between the atoms. Most metals' empty p shells aren't projected on, so their neighbours' counts and shares take in part of that weight."], "caution": "The crystal's structure or ground state is in some doubt; see the notes after the results.", "values": {"filled_shells": {"Ni 3d": {"electrons_per_atom": 8.9, "centre_eV": -1.95, "lower_mark_eV": -3.9, "upper_mark_eV": -0.7}, "Ge 4s": {"electrons_per_atom": 1.5, "centre_eV": -9.81, "lower_mark_eV": -11.9, "upper_mark_eV": -4.4}, "Ge 4p": {"electrons_per_atom": 3.1, "centre_eV": -4.64, "lower_mark_eV": -7.8, "upper_mark_eV": -1.7}}, "states_at_the_fermi_level_per_eV_per_atom": 0.36, "mean_states_per_eV_per_atom_in_ranges_from_the_fermi_level": {"−1.5 to 0 eV": 1.68, "−0.3 to 0 eV": 0.48, "0 to 0.3 eV": 0.31, "0 to 1.5 eV": 0.36}, "shares_at_the_fermi_level_percent": {"Ni 3d": 73, "Ge 4p": 17, "Ge 4s": 5, "the rest": 6}, "states_at_the_fermi_level_per_eV_per_atom_of_its_element": {"Ni 3d": 0.39, "Ge 4s": 0.049, "Ge 4p": 0.18}}, "structure": {"origin_choice": 2, "cell": {"a": 2.841, "b": 3.818, "c": 6.497}, "sites": [["Ni", "2a", 0.25, 0.25, 0.1138], ["Ni", "2b", 0.25, 0.75, 0.5481], ["Ge", "2a", 0.25, 0.25, 0.758]], "relaxed_in": "r²SCAN", "starting_structure": "a calculated one from the Alexandria database"}, "ground_state": {"method": "r²SCAN", "program": "our DFT code", "energy_above_hull_meV_per_atom": 40, "magnetic_order": "none"}, "notes_on_the_results": {"notes": ["Within 1.5 eV of the Fermi level the density of states, per eV and atom and averaged over about 0.1 eV, is highest (2.84) at −1.05 eV. It stays above half of that from −1.98 to −0.63 eV, which reaches beyond those 1.5 eV. Within 1.5 eV of the Fermi level it is lowest (0.28) at +0.50 eV.", "The remaining notes are on the crystal's structure and ground state.", "Another structure of this formula, one from the Materials Project in space group Pnma, lies 38 meV per atom below the crystal."]}, "run_times": {"this_property": ["Our DFT code, r²SCAN single point with density of states (6 atoms, 648 k-points, 3,910-point k-mesh for the density of states): 17 s on 16 vCPUs (AMD EPYC)."]}}